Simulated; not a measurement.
{"material": "amorphous LaAlO₃", "defect": "W in place of Al", "method": "These results are calculated by density functional theory, in the hybrid HSE06 unless a key names another functional. The film is modelled by 6 periodic cells, with no surface, which were chosen from 8 for a low energy and a wide gap. First the learned potential PET-MAD-S 1.6 quenched them from the melt at about 60 K/ps, with springs to keep hot anions from pairing. r²SCAN then aged each by keeping whichever of over 100 local disturbances lowered it, and r²SCAN+rVV10 relaxed it to zero stress. Plain r²SCAN then relaxed its atoms once more. Each site is a random Al atom of a cell. The film only relaxes about the defect, and isn't melted or annealed with it, so an impurity that was there during growth may be bonded otherwise. Our plane-wave PAW DFT code relaxed each charge at fixed volume and spin, first in r²SCAN (500 eV) from distorted starts and from the neighbouring charges' structures, and then in HSE06 (450 eV) from the best of those, at the k-point (¼, ¼, ¼), with Γ too for the band edges. Spin–orbit coupling and zero-point motion are left out. Charged cells have Kumagai and Oba's correction, and vertical levels that of Gake et al., both in our own code, with the film's dielectric constants from perturbation theory in r²SCAN, at Γ in one to three of its cells.", "known_error": "In our tests, mostly on vacancies, H and main-group guests in oxides and nitrides, a site's thermodynamic level in HSE06 moved by 0.05 eV in VASP at the same structures (root mean square), by 0.2 in a cell four times as large, and by 0.2 with 60% more starts, which moved a mean of six sites by 0.1. Most hardly moved, and a few by 1 eV or more. Those starts moved HSE06's vertical levels by 0.4 eV, and formation energies in both HSE06 and r²SCAN by 0.2, apart from two sites in Si₃N₄. Where we compared them, HSE06's gaps of such cells lay from about 1.5 eV under measured ones (SiO₂ and AlN) to about 1 over (Nb₂O₅), so whether a level near an edge is in a real film's gap isn't settled.", "check_against_measurements": "In HSE06, eleven vertical levels in amorphous oxides were 0.9 eV from measured absorption, photoemission and detrapping energies (root mean square), which misses our bar of 0.6, though an absorption also has the attraction that these leave out. The error in a change was 1.2 eV, against 2.1 for predicting none. HSE06's thermodynamic levels in two silicate glasses failed against redox potentials in melts: under 80% of pairs were in order, and changes were worse than predicting none. A melt compensates each charge and these cells don't, and the errors follow the defect's charge, by about 1 eV for each unit.", "definitions": "A level is the Fermi level at which two relaxed charges are equal in energy, whatever barrier lies between them. A vertical level keeps the atoms of its first charge, and has no attraction between electron and hole. Each method's edges are its own highest filled and lowest empty levels of the same cell with nothing added. They can be tail states, and they and the film's own traps can lie on the miscoordinated atoms that a fast quench leaves. U is the level at which a charge gains an electron less that at which it loses one. It is given only at sites where every carrier is on or beside the defect, and the spin on the W changes in both steps with no bond between anions made or broken, so its mean needn't be the difference of the mean levels. A carrier counts as spread if under about half of it lies in a sphere of 15 atoms' volume. So small a cell can't hold a shallow, hydrogen-like state. A state with no unpaired electron is spin-restricted. Each method has its own state of each charge, which is the lowest that it found, except that one with a spread carrier has to be 0.7 eV lower to count, and one with a carrier trapped elsewhere 0.5 eV. Charges that weren't tried can be lower, as the film itself can trap further carriers. A bond is any contact within 0.45 Å of the covalent radii's sum that no third atom bridges at over 80°. Formation energies have the Fermi level at the method's own valence edge, and exchange atoms with bcc W and fcc Al. They leave out what the glass itself gained, where undoing the defect shows a gain. If the W held all the change, its formal valence would be the charge plus 3. An atom's spin or share is that in its Voronoi cell.", "charges_tried": ["+3", "+2", "+1", "0", "−1"], "site": "2 of 6", "place_angstrom": [3.62, 9.73, 10.02], "bonds_of_the_Al_that_was_there_in_r2scan": "O at 1.75, O at 1.77, O at 1.78, O at 1.81 Å", "the_host_cells_atoms_by_number_of_bonds_in_r2scan": {"Al": {"4": 21}, "La": {"6": 4, "7": 9, "8": 5, "9": 3}, "O": {"3": 17, "4": 43, "5": 3}}, "structure_before_relaxing_made_from_the_r2scan_host": {"lattice_angstrom": [[11.411, -0.065, 0.473], [-0.072, 11.292, -0.058], [0.481, -0.054, 11.593]], "positions_angstrom": {"Al1": [11.92, 5.52, 1.99], "Al2": [7.65, 8.76, 8.84], "Al3": [2.26, 4.85, 5.57], "Al4": [9.8, 1.09, 1.59], "Al5": [4.79, 3.87, 7.69], "Al6": [2.15, 7.43, 3.64], "Al7": [1.24, 0.4, 2.74], "Al8": [10.94, 6.61, 10.83], "Al9": [7.54, 11.59, 9.66], "Al10": [1.24, 2.41, 1.08], "Al11": [5.51, 10.56, 7.52], "Al12": [8.91, 5.59, 6.35], "Al13": [5.72, 2.47, 2.83], "Al14": [5.04, 7.95, 3.65], "Al15": [11.21, 4.38, 7.81], "Al16": [11.03, 9.11, 3.89], "Al17": [5.98, 10.92, 4.45], "Al18": [9.51, 6.64, 3.52], "Al19": [9.07, 0.08, 4.43], "Al20": [2.03, 7.95, 8.75], "La21": [8.03, 2.12, 7.08], "La22": [11.22, 7.58, 7.05], "La23": [10.89, 3.4, 4.6], "La24": [10.33, 2.48, 10.2], "La25": [11.61, 0.79, 6.89], "La26": [2.59, 9.81, 5.88], "La27": [4.68, 11.22, 0.88], "La28": [6.4, 4.93, 4.74], "La29": [2.49, 4.85, 9.91], "La30": [4.94, 7.1, 7.62], "La31": [2.52, 1.21, 9.29], "La32": [8.25, 9.52, 1.08], "La33": [7.91, 5.55, 9.33], "La34": [8.18, 4.66, 1.39], "La35": [7.71, 8.44, 5.52], "La36": [4.89, 7.22, 0.02], "La37": [5.85, 3.12, 10.69], "La38": [0.9, 8.65, 0.45], "La39": [3.65, 1.87, 5.25], "La40": [10.57, 10.08, 9.61], "La41": [3.56, 4.71, 2.23], "O42": [9.11, 0.75, 8.87], "O43": [8.82, 0.12, 2.7], "O44": [9.65, 6.81, 5.29], "O45": [10.56, 2.89, 7.22], "O46": [4.68, 3.48, 3.88], "O47": [9.83, 9.89, 4.88], "O48": [9.22, 5.48, -0.69], "O49": [0.68, 5.33, 6.11], "O50": [7.92, 3.22, 9.22], "O51": [4.08, 0.08, 10.56], "O52": [10.43, 5.29, 2.9], "O53": [11.34, 1.49, 2.53], "O54": [7.36, 6.26, 6.75], "O55": [5.52, 7.23, 5.2], "O56": [8.68, 4.12, 5.49], "O57": [3.75, 9.01, 11.64], "O58": [9.81, 11.26, 0.18], "O59": [1.78, 3.25, 4.93], "O60": [10.53, 8.25, 11.41], "O61": [6.6, 7.56, 9.55], "O62": [9.93, 1.41, 5.13], "O63": [9.84, 5.5, 7.81], "O64": [6.07, 9.25, 0.84], "O65": [1.69, 0.32, 4.42], "O66": [11.75, 6.11, 0.35], "O67": [5.41, 0.83, 3.42], "O68": [0.8, 8.3, 4.4], "O69": [10.1, 8.11, 2.78], "O70": [1.58, 6.9, 2.04], "O71": [3.97, 3.02, 9.0], "O72": [4.21, 9.69, 8.34], "O73": [3.37, 7.13, 9.54], "O74": [4.88, 10.88, 5.86], "O75": [2.4, 1.2, 1.7], "O76": [0.5, 7.11, 8.93], "O77": [2.4, 7.83, 7.04], "O78": [4.92, 2.62, 1.3], "O79": [9.18, 8.35, 8.1], "O80": [8.06, 9.93, 10.06], "O81": [2.54, 0.83, 6.97], "O82": [7.84, 6.34, 3.25], "O83": [6.92, 0.94, 11.19], "O84": [3.41, 8.65, 3.8], "O85": [6.45, 0.52, 8.38], "O86": [5.79, 3.03, 6.52], "O87": [11.96, 4.01, 9.31], "O88": [1.6, 2.62, 10.98], "O89": [6.64, 9.19, 7.42], "O90": [9.86, 2.6, 12.53], "O91": [7.56, -0.02, 5.32], "O92": [5.54, 5.1, 8.67], "O93": [6.94, 5.09, 11.51], "O94": [2.67, 5.9, 4.26], "O95": [6.22, 9.33, 3.75], "O96": [4.9, 6.7, 2.41], "O97": [0.39, 9.89, 7.0], "O98": [1.85, 9.47, 9.71], "O99": [3.58, 5.05, -0.03], "O100": [11.72, 0.84, 9.28], "O101": [1.25, 4.02, 1.84], "O102": [11.96, 10.05, 2.72], "O103": [3.56, 4.73, 6.75], "O104": [7.18, 3.36, 3.02], "W105": [3.62, 9.73, 10.02]}}, "gap_in_hse06_ev": 5.29, "gap_in_r2scan_ev": 4.23, "levels": [{"charges": "+3/+2", "above_valence_edge_in_hse06_ev": 2.28, "below_conduction_edge_in_hse06_ev": 3.01, "above_valence_edge_in_r2scan_ev": 1.53}, {"charges": "+2/+1", "above_valence_edge_in_hse06_ev": 2.59, "below_conduction_edge_in_hse06_ev": 2.7, "above_valence_edge_in_r2scan_ev": 1.87}, {"charges": "+1/0", "above_valence_edge_in_hse06_ev": 3.78, "below_conduction_edge_in_hse06_ev": 1.51, "above_valence_edge_in_r2scan_ev": 3.02}, {"charges": "0/−1", "above_valence_edge_in_hse06_ev": 4.42, "below_conduction_edge_in_hse06_ev": 0.87, "above_valence_edge_in_r2scan_ev": 3.64}], "vertical_levels": [{"from_charge": "+3", "to_charge": "+2", "above_valence_edge_in_hse06_ev": 4.01, "below_conduction_edge_in_hse06_ev": 1.29}, {"from_charge": "+2", "to_charge": "+3", "above_valence_edge_in_hse06_ev": 0.41, "below_conduction_edge_in_hse06_ev": 4.88}, {"from_charge": "+2", "to_charge": "+1", "above_valence_edge_in_hse06_ev": 3.91, "below_conduction_edge_in_hse06_ev": 1.38}, {"from_charge": "+1", "to_charge": "+2", "above_valence_edge_in_hse06_ev": 1.39, "below_conduction_edge_in_hse06_ev": 3.91}, {"from_charge": "+1", "to_charge": "0", "above_valence_edge_in_hse06_ev": 5.01, "below_conduction_edge_in_hse06_ev": 0.29}, {"from_charge": "0", "to_charge": "+1", "above_valence_edge_in_hse06_ev": 2.55, "below_conduction_edge_in_hse06_ev": 2.75}, {"from_charge": "0", "to_charge": "−1", "above_valence_edge_in_hse06_ev": 5.62, "below_conduction_edge_in_hse06_ev": -0.32, "notes_on_hse06": ["Here it lies within the conduction band."]}, {"from_charge": "−1", "to_charge": "0", "above_valence_edge_in_hse06_ev": 3.18, "below_conduction_edge_in_hse06_ev": 2.11}], "u_by_charge_in_hse06_ev": {"+2": 0.31, "+1": 1.19, "0": 0.64}, "states_in_hse06": [{"charge": "+3", "unpaired_electrons": 0, "lowest_of_the_charges_tried_at_fermi_levels": "below 2.28 eV", "formation_energy_in_r2scan_ev": -1.35, "correction_included_in_hse06_ev": 1.39, "bonds_of_the_added_W": "O at 1.77, O at 1.79, O at 1.81, O at 1.92, O at 1.96 Å", "unpaired_electrons_tried_in_either_method": [0], "starts": {"HSE06": 1, "r²SCAN": 8}, "largest_force_ev_per_angstrom": 0.033, "relaxed_positions_of_atoms_that_moved_over_0.15_angstrom": {"Al8": [11.0, 6.47, 10.72], "Al20": [1.88, 7.98, 8.29], "La22": [11.07, 7.54, 7.0], "La24": [10.26, 2.59, 10.11], "La25": [11.74, 1.03, 6.87], "La27": [4.8, 11.32, 0.98], "La36": [5.15, 7.16, 0.17], "La38": [0.55, 8.6, 0.56], "O48": [9.31, 5.28, -0.85], "O51": [4.23, -0.02, 10.49], "O58": [9.89, 11.01, 0.3], "O59": [1.66, 3.15, 5.07], "O60": [10.51, 8.09, 11.32], "O72": [4.09, 9.86, 8.28], "O73": [3.18, 7.78, 9.51], "O76": [0.63, 6.87, 8.83], "O77": [2.73, 7.62, 6.82], "O79": [9.13, 8.46, 8.02], "O82": [7.86, 6.32, 3.06], "O87": [12.08, 3.91, 9.21], "O88": [1.76, 2.72, 11.01], "O90": [9.9, 2.46, 12.44], "O97": [0.91, 9.35, 7.61], "O98": [1.77, 10.02, 10.2], "O99": [3.6, 5.26, -0.04], "O103": [3.52, 4.59, 6.71], "W105": [3.49, 9.62, 10.09]}}, {"charge": "+2", "unpaired_electrons": 1, "carriers": "on or beside the defect", "lowest_of_the_charges_tried_at_fermi_levels": "above 2.28 eV and below 2.59 eV", "formation_energy_in_r2scan_ev": 0.17, "correction_included_in_hse06_ev": 0.77, "bonds_of_the_added_W": "O at 1.80, O at 1.83, O at 1.91, O at 1.92, O at 2.18 Å", "atoms_with_most_spin": [{"atom": "W105", "spin": 0.68}], "unpaired_electrons_tried_in_either_method": [1], "starts": {"HSE06": 1, "r²SCAN": 8}, "largest_force_ev_per_angstrom": 0.02, "relaxed_positions_of_atoms_that_moved_over_0.15_angstrom": {"Al4": [9.89, 0.93, 1.56], "Al8": [10.92, 6.43, 10.79], "Al20": [1.95, 7.82, 8.69], "La24": [10.26, 2.58, 10.09], "La27": [4.75, 11.34, 0.95], "La32": [8.18, 9.42, 1.16], "La34": [8.26, 4.53, 1.38], "La36": [5.01, 7.15, 0.08], "La38": [0.47, 8.65, 0.53], "O48": [9.3, 5.19, -0.79], "O51": [4.15, -0.04, 10.5], "O57": [3.63, 9.03, 11.8], "O58": [10.01, 10.87, 0.36], "O60": [10.35, 8.01, 11.38], "O73": [3.42, 7.42, 9.57], "O76": [0.5, 6.91, 8.91], "O87": [12.08, 3.93, 9.24], "O88": [1.8, 2.68, 11.01], "O90": [9.87, 2.38, 12.4], "O98": [1.72, 9.32, 9.72], "W105": [3.59, 9.53, 10.07]}}, {"charge": "+1", "unpaired_electrons": 0, "carriers": "on or beside the defect", "lowest_of_the_charges_tried_at_fermi_levels": "above 2.59 eV and below 3.78 eV", "formation_energy_in_r2scan_ev": 2.04, "correction_included_in_hse06_ev": 0.27, "bonds_of_the_added_W": "O at 1.82, O at 1.82, O at 1.94, O at 2.02, O at 2.36 Å", "other_minima": [{"uncorrected_energy_over_this_in_hse06_ev": 0.35, "unpaired_electrons": 2}], "unpaired_electrons_tried_in_either_method": [0, 2], "starts": {"HSE06": 2, "r²SCAN": 12}, "largest_force_ev_per_angstrom": 0.023, "relaxed_positions_of_atoms_that_moved_over_0.15_angstrom": {"Al4": [9.89, 0.95, 1.57], "Al8": [10.93, 6.42, 10.78], "Al20": [1.96, 7.77, 8.74], "La27": [4.78, 11.32, 0.95], "La38": [0.53, 8.67, 0.49], "O48": [9.29, 5.19, -0.78], "O51": [4.41, 0.0, 10.44], "O57": [3.49, 9.22, 11.83], "O58": [10.0, 10.92, 0.33], "O60": [10.36, 8.02, 11.34], "O72": [4.04, 9.86, 8.19], "O73": [3.43, 7.35, 9.6], "O76": [0.5, 6.84, 8.87], "O87": [12.06, 3.91, 9.25], "O88": [1.82, 2.65, 11.02], "O90": [9.89, 2.41, 12.43], "O98": [1.66, 9.21, 9.74]}}, {"charge": "0", "unpaired_electrons": 1, "carriers": "on or beside the defect", "lowest_of_the_charges_tried_at_fermi_levels": "above 3.78 eV and below 4.42 eV", "formation_energy_in_r2scan_ev": 5.06, "bonds_of_the_added_W": "O at 1.80, O at 1.94, O at 2.04, O at 2.10, O at 2.38 Å", "atoms_with_most_spin": [{"atom": "W105", "spin": 0.71}, {"atom": "O57", "spin": 0.12, "from_the_added_atom_angstrom": 1.9, "bonds": "W at 1.94, La at 2.40, La at 2.60, La at 2.77 Å"}], "other_minima": [{"uncorrected_energy_over_this_in_hse06_ev": 0.24, "unpaired_electrons": 3}], "unpaired_electrons_tried_in_either_method": [1, 3], "starts": {"HSE06": 2, "r²SCAN": 12}, "largest_force_ev_per_angstrom": 0.059, "relaxed_positions_of_atoms_that_moved_over_0.15_angstrom": {"La27": [4.81, 11.26, 0.99], "La38": [0.73, 8.68, 0.48], "O48": [9.27, 5.29, -0.75], "O51": [4.51, -0.01, 10.47], "O57": [3.54, 9.15, 11.94], "O58": [9.93, 11.05, 0.26], "O60": [10.4, 8.09, 11.34], "O72": [3.94, 9.94, 8.08], "O73": [3.43, 7.36, 9.59], "O76": [0.49, 6.9, 8.86], "O79": [9.1, 8.43, 7.96], "O88": [1.84, 2.62, 11.0], "O98": [1.65, 9.25, 9.74]}}, {"charge": "−1", "unpaired_electrons": 2, "carriers": "on or beside the defect", "lowest_of_the_charges_tried_at_fermi_levels": "above 4.42 eV", "formation_energy_in_r2scan_ev": 8.7, "correction_included_in_hse06_ev": -0.07, "bonds_of_the_added_W": "O at 1.90, O at 2.05, O at 2.09, O at 2.12, O at 2.41 Å", "atoms_with_most_spin": [{"atom": "W105", "spin": 1.33}, {"atom": "O57", "spin": 0.17, "from_the_added_atom_angstrom": 2.1, "bonds": "W at 2.05, La at 2.35, La at 2.52, La at 2.52 Å"}, {"atom": "O72", "spin": 0.12, "from_the_added_atom_angstrom": 2.1, "bonds": "Al at 1.76, W at 2.09, La at 2.52, La at 2.80, La at 3.14 Å"}], "other_minima": [{"uncorrected_energy_over_this_in_hse06_ev": -0.09, "unpaired_electrons": 4, "carriers": "some trapped elsewhere in the film"}, {"uncorrected_energy_over_this_in_hse06_ev": 0.03, "unpaired_electrons": 0}], "unpaired_electrons_tried_in_either_method": [0, 2, 4], "starts": {"HSE06": 3, "r²SCAN": 13}, "largest_force_ev_per_angstrom": 0.036, "relaxed_positions_of_atoms_that_moved_over_0.15_angstrom": {"La27": [4.81, 11.15, 0.96], "La31": [2.66, 1.02, 9.27], "O51": [4.55, 0.01, 10.5], "O57": [3.75, 9.15, 12.09], "O72": [3.91, 10.12, 8.08], "O73": [3.29, 7.28, 9.69], "O74": [4.88, 11.04, 5.82], "O76": [0.41, 7.02, 8.84], "O79": [9.08, 8.46, 7.89], "O81": [2.5, 1.0, 6.95], "O83": [7.08, 0.98, 11.22], "O88": [1.77, 2.56, 10.96], "O89": [6.47, 9.21, 7.48], "O92": [5.39, 5.16, 8.63], "O98": [1.63, 9.32, 9.7], "O103": [3.45, 4.48, 6.71], "W105": [3.69, 9.62, 10.09]}}]}